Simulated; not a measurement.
{"formula": "Rb3TaS4", "space_group": "Pnma", "property": "band gap under pressure", "method": {"name": "r²SCAN+rVV10, from cells of slightly less and more volume with the shape and atoms relaxed, at 0 K", "program": "dft", "known_error": "In our tests of r²SCAN on nine mostly stiff crystals without moments, the gap's dE/d ln V was on average 1.0 eV from the measured one and its dE/dP 7 meV per GPa, though a soft crystal's error per GPa can be many times that."}, "notes": ["The slopes leave out spin–orbit coupling, which can change them.", "The remaining notes are on the crystal's structure and ground state.", "The gap in r²SCAN+rVV10 is typically 20 to 30% too narrow, by our tests."], "caution": "Some of these results are doubtful; see the notes after them.", "values": {"gap_slope_with_pressure_meV_per_GPa": -10.1, "gap_slope_with_log_volume_eV": 0.2, "least_direct_gap_slope_with_log_volume_eV": 0.2, "hydrostatic_bulk_modulus_GPa": 20.0}, "structure": {"cell": {"a": 9.559, "b": 10.975, "c": 9.601}, "sites": [["Rb", "4c", 0.1422, 0.25, 0.0853], ["Rb", "8d", 0.0509, 0.5419, 0.29], ["Ta", "4c", 0.2179, 0.25, 0.5159], ["S", "4c", -0.0015, 0.25, 0.4226], ["S", "4c", 0.1999, 0.25, 0.7516], ["S", "8d", 0.1672, 0.5786, 0.9494]], "relaxed_in": "r²SCAN+rVV10", "starting_structure": "a calculated one from the Materials Project"}, "ground_state": {"method": "r²SCAN+rVV10", "program": "dft", "energy_above_hull_meV_per_atom": 0, "band_gap_eV": 3.18, "band_gap_with_spin_orbit_eV": 3.16, "magnetic_order": "none"}, "notes_on_the_results": {"notes": ["With 2% less and more volume (steps of 0.02 in ln V), and the shape and atoms relaxed, the pressure changes by +0.42 and −0.38 GPa, which is a bulk modulus of 20.0 GPa. Each 1% of volume changes a by 0.26%, b by 0.39% and c by 0.36%.", "The r²SCAN+rVV10 gap changes by −4 meV when squeezed and by +4 meV when stretched, so dE/d ln V is 0.20 eV and dE/dP is −10.1 meV per GPa.", "The gap stays direct, so the least direct gap has nearly the same slope.", "A slope of under 1 eV in the volume is within the method's error, so even its sign is unsure."]}, "run_times": {"this_property": ["r²SCAN+rVV10 relaxation in a fixed cell, 6 runs (32 atoms, 36 k-points): from 21 s (1 step) to 41 s (4 steps) on 16 vCPUs (AMD EPYC), summing to 3.1 min.", "r²SCAN+rVV10 single point with band energies, 3 runs (32 atoms, bands at 64 k-points): from 38 s to 48 s (both of those: 3×3×3 k-mesh) on 16 vCPUs (AMD EPYC), summing to 2.2 min.", "Together these used 85 vCPU-minutes."]}}